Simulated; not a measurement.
{"formula": "Ti5Si3", "space_group": "P6_3/mcm", "property": "electric field gradients and quadrupole couplings", "method": {"name": "r²SCAN", "program": "dft", "known_error": "In our tests on 74 crystals, 83 quadrupole couplings of various elements lay typically 10% from the measured ones, and within 25% four times in five, though small ones can be far off."}, "notes": ["The gradients are for atoms at rest. Vzz is the tensor's principal value of largest size. A coupling is the size of eQVzz/h, for the isotope's tabulated quadrupole moment Q (Stone, IAEA, INDC(NDS)-0833, 2021). A site's number counts its element's sites in the structure's order."], "caution": "Some of these results are doubtful; see the notes after them.", "structure": {"cell": {"a": 7.446, "c": 5.109}, "sites": [["Ti", "4d", "1/3", "2/3", 0], ["Ti", "6g", 0.2505, 0, 0.25], ["Si", "6g", 0.608, 0, 0.25]], "relaxed_in": "r²SCAN", "starting_structure": "a measured one from the Crystallography Open Database"}, "values": {"sites": {"Ti1": {"Vzz_1e21_V_per_m2": -0.65, "asymmetry": 0.0, "Vzz_axis": "along c (towards a neighbouring Ti)", "isotope": "49Ti", "quadrupole_coupling_size_MHz": 3.88, "highest_NQR_line_MHz": 0.831}, "Ti2": {"Vzz_1e21_V_per_m2": -3.59, "asymmetry": 0.28, "Vzz_axis": "at right angles to c (towards a neighbouring Si)", "isotope": "49Ti", "quadrupole_coupling_size_MHz": 21.4, "highest_NQR_line_MHz": 4.56}, "Si": {"Vzz_1e21_V_per_m2": 3.2, "asymmetry": 0.68}}}, "ground_state": {"method": "r²SCAN", "program": "dft", "energy_above_hull_meV_per_atom": 0, "magnetic_order": "none"}, "notes_on_the_results": {"notes": ["At Si, a coarser mesh of k-points may change the gradient by up to a quarter, or by 0.04 × 10²¹ V/m² where it is small."]}, "run_times": {"this_property": ["r²SCAN single point with electric field gradients (16 atoms, 1,053 k-points): 10 s on 16 vCPUs (Intel Xeon).", "r²SCAN single point with electric field gradients (16 atoms, 490 k-points): 10 s on 4 vCPUs (AMD EPYC).", "Together these used 3.3 vCPU-minutes."]}}